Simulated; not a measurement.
{"formula": "LaCrWO6", "space_group": "P-31c", "property": "refractive index and optical absorption", "method": {"name": "r²SCAN+U by independent particles, moved to HSE06's gap, without excitons, local fields, phonons or spin–orbit coupling", "program": "dft", "known_error": "We have no test on magnets, and in our tests on 54 other crystals with direct gaps over 1.2 eV, it missed the refractive index measured below the gap by 3% on average."}, "notes": ["In a magnet one shift for all transitions is crude, and those within an ion's own shell, which colour many such crystals, are missing. If p, d or f levels of W form a band edge, spin–orbit coupling mixes them, which can brighten a weak or forbidden transition, though not one that parity forbids. r²SCAN+U misplaces the f levels of La, so the transitions from or to them are unreliable.", "Spin–orbit coupling, which is left out, narrows the band gap by an estimated 0.11 eV, and may move the onsets by as much.", "The onsets share the error of HSE06's gap. In our tests on 44 magnetic insulators of 3d metals, HSE06 missed the measured gap, mostly an edge of absorption, by 0.7 eV on average, and was usually too wide.", "The remaining notes are on the crystal's structure and ground state.", "In our tests on oxides, the gap in r²SCAN with a U missed measured ones by 0.5 eV on average, and was about as often too wide as too narrow.", "With spin–orbit coupling a gap in r²SCAN+U is usually too narrow, so it needn't be nearer the real one than the gap without.", "r²SCAN+U can choose the wrong magnetic order, or give one to a crystal that really has none."], "caution": "The crystal's structure or ground state is in some doubt; see the notes after the results.", "structure": {"cell": {"a": 5.161, "c": 10.346}, "sites": [["La", "2b", 0, 0, 0], ["Cr", "2c", "1/3", "2/3", 0.25], ["W", "2d", "2/3", "1/3", 0.25], ["O", "12i", 0.0091, 0.378, 0.6458]], "relaxed_in": "r²SCAN+U (U = 1 eV on Cr and 3 eV on W)", "starting_structure": "a calculated one from the Open Quantum Materials Database"}, "values": {"refractive_index_at_long_wavelengths": 2.11, "electronic_permittivity": 4.44, "refractive_index_at_589_nm": 2.17, "refractive_index_at_589_nm_by_polarisation": {"across c": 2.19, "along c": 2.12}, "birefringence_at_long_wavelengths": 0.065, "birefringence_at_589_nm": 0.074, "abbe_number": 24, "onset_of_direct_absorption_at_1_per_μm_eV": 3.9, "onset_above_band_gap_eV": 0.2, "onset_of_direct_absorption_at_10_per_μm_eV": 4.0, "direct_absorption_at_589_nm_per_μm": 0, "efficiency_of_an_ideal_solar_cell_0.5_μm_thick_by_direct_absorption_percent": 0.1}, "ground_state": {"method": "r²SCAN+U", "program": "dft", "energy_above_hull_meV_per_atom": 23, "magnetic_order": "ferromagnetic", "kind_of_order_is_decided_in_this_method": false}, "notes_on_the_results": {"notes": ["Every transition is moved up by 1.13 eV, which makes the least direct gap 3.78 eV, as in HSE06. The band gap in HSE06 is 3.70 eV, and without phonons nothing is absorbed between the two.", "The transition across r²SCAN+U's least direct gap, at Γ, is forbidden or nearly so: its Kane energy 2|p|²/m is under 0.01 eV. The first transition at that point whose mean Kane energy is 1 eV or more lies 1.62 eV higher.", "Up to 11 eV, the mean ε₂, smoothed, has peaks of 2.1 at 4.3 eV and 7.0 at 6.1 eV.", "The remaining notes are on the crystal's structure and ground state.", "The magnetic order is undecided, since the lowest states are too close to rank with confidence.", "The gap depends on the order: in r²SCAN+U and on the same k-points, another state, with opposed spins and no net moment, has a gap that is 0.09 eV wider."]}, "run_times": {"this_property": ["HSE06 single point with band energies (18 atoms, 32 k-points, bands at 2 k-points, spin-polarised): 52 s on 16 vCPUs (AMD EPYC).", "r²SCAN+U single point with independent-particle optics, 2 runs (18 atoms, 196 k-points, spin-polarised): 26 s (1 k-point for the optics, 73 empty bands) and 10 min (97 empty bands) on 16 vCPUs (AMD EPYC).", "Together these used 3.1 vCPU-hours."]}}